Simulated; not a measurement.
{"formula": "ScZnInSn", "space_group": "Pmmm", "property": "orbital make-up of the electronic states", "method": {"name": "r²SCAN, with Löwdin's projections of the states", "program": "our DFT code", "known_error": "In our tests on 61 crystals, our DFT code and VASP agreed within 0.05 eV on a centre and 1 point on a share nine times in ten, but another choice of orbitals often changes a share by 10 to 60% of itself, and typically moves a centre by 0.1 eV, or by 0.3 for an early metal's d and 0.7 for a metal's p."}, "notes": ["Our DFT code projects the states on free atoms' orbitals, made orthogonal by Löwdin's method, and our own script averages over energy, so counts and shares are approximate.", "A shell's centre is the mean energy of the middle 80% of its filled states, over all its element's atoms, and its marks are the means around their 10% and 90% points. Its count includes its share of the bonds, so a formally empty shell has one too.", "In our tests against measurement (in arXiv:1505.05245 and arXiv:2007.11150), r²SCAN put the d states of Zn and Cd 1.6 to 3.2 eV too high.", "Energies are from the Fermi level, and states are counted down to −17 eV. A shell may have gaps between its marks, so its centre is a mean and needn't be a level. Weight in a distant band can pull a mark far out, and the centre too.", "Densities of states are of both spins, and are converged to about 5%, except beside narrow peaks and in dips. Those at the Fermi level are averaged over about 0.1 eV, so beside a steep edge they take in its tail.", "The rest of the states lies in shells that aren't named, such as most elements' outer s, or in no orbital, as between the atoms. Most metals' empty p shells aren't projected on, so their neighbours' counts and shares take in part of that weight.", "The d shell of Sc is wide enough to take in part of the neighbours' states, so its weight in the filled states and at the Fermi level can be too high.", "These states are calculated without spin–orbit coupling, which would split In 5p and Sn 5p.", "The remaining notes are on the crystal's structure and ground state.", "r²SCAN puts grey tin, the reference for Sn, about 0.1 eV per atom too far below white tin, the metal (against the real difference in Mehl et al., arXiv:2010.07168). So a metal's formation energy can be about 0.1 eV too high for each Sn atom, as our fit to measured intermetallics also finds, with a wide scatter. That changes its energy above the hull only where elemental Sn is a competing phase."], "values": {"filled_shells": {"Sc 3d": {"electrons_per_atom": 2.1, "centre_eV": -2.0, "lower_mark_eV": -5.7, "upper_mark_eV": -0.3}, "Zn 3d": {"electrons_per_atom": 10.0, "centre_eV": -7.68, "lower_mark_eV": -7.8, "upper_mark_eV": -7.5}, "In 5s": {"electrons_per_atom": 1.3, "centre_eV": -5.94, "lower_mark_eV": -9.5, "upper_mark_eV": -2.0}, "In 5p": {"electrons_per_atom": 2.4, "centre_eV": -3.66, "lower_mark_eV": -8.6, "upper_mark_eV": -0.8}, "Sn 5s": {"electrons_per_atom": 1.4, "centre_eV": -7.74, "lower_mark_eV": -10.0, "upper_mark_eV": -3.0}, "Sn 5p": {"electrons_per_atom": 3.0, "centre_eV": -3.44, "lower_mark_eV": -7.1, "upper_mark_eV": -1.2}}, "states_at_the_fermi_level_per_eV_per_atom": 0.45, "mean_states_per_eV_per_atom_in_ranges_from_the_fermi_level": {"−1.5 to 0 eV": 0.38, "−0.3 to 0 eV": 0.47, "0 to 0.3 eV": 0.4, "0 to 1.5 eV": 0.51}, "shares_at_the_fermi_level_percent": {"Sc 3d": 40, "In 5p": 18, "Sn 5p": 14, "Sn 5s": 5, "In 5s": 5, "the rest": 17}, "states_at_the_fermi_level_per_eV_per_atom_of_its_element": {"Sc 3d": 0.72, "Zn 3d": 0.009, "In 5s": 0.094, "In 5p": 0.32, "Sn 5s": 0.095, "Sn 5p": 0.26}}, "structure": {"cell": {"a": 4.252, "b": 4.306, "c": 4.521}, "sites": [["Sc", "1a", 0, 0, 0], ["Zn", "1g", 0, 0.5, 0.5], ["In", "1d", 0.5, 0, 0.5], ["Sn", "1f", 0.5, 0.5, 0]], "relaxed_in": "r²SCAN", "starting_structure": "a calculated one from the Alexandria database"}, "ground_state": {"method": "r²SCAN", "program": "our DFT code", "energy_above_hull_meV_per_atom": 47, "magnetic_order": "none"}, "notes_on_the_results": {"notes": ["Within 1.5 eV of the Fermi level the density of states, per eV and atom and averaged over about 0.1 eV, is highest (0.83) at the upper end of that range. Within 1.5 eV of the Fermi level it is lowest (0.27) at −0.70 eV."]}, "run_times": {"this_property": ["Our DFT code, r²SCAN single point with density of states (4 atoms, 8×8×8 k-mesh, 3,600-point k-mesh for the density of states): 46 s on 4 vCPUs (AMD EPYC)."]}}